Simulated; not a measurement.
{"formula": "BeAl2O4", "space_group": "Pnma", "property": "the electronic and static permittivities, Born charges and optical vibrations at Γ", "method": {"name": "the dielectric response, starting from the crystal as relaxed in r²SCAN+D4", "program": "our DFT code", "run_in": "r²SCAN+D4", "as_run": ["Our DFT code calculated the response to a field by perturbation theory in r²SCAN, and the vibrations at Γ from displacements in r²SCAN+D4, for the relaxed crystal."], "by_quantity": ["birefringence: r²SCAN, of the electrons alone, at long wavelengths; in size", "electronic permittivity: r²SCAN", "refractive index: r²SCAN, of the electrons alone, at long wavelengths"], "in_general": "Perturbation theory gives the electronic permittivity and, except in most magnets, the Born charges. Where it can't take the ground state's functional, another stands in. Harmonic vibrations give the ions' part. Against measurements, r²SCAN's electronic permittivity was typically 5% off (HSE06's 2%), at worst 31% high or 66% low, and the top frequency 3%. Across 120 crystals, r²SCAN's static permittivity was typically 4% off below 20, and 21% above. Our DFT code gives the electrons' response and force constants. A repeat uses VASP. Our own scripts take slopes where runs give only forces or Berry phases, impose symmetry and sum rules, find the modes, and apply Gonze and Lee's formulas."}, "notes": ["Our DFT code calculated the response to a field by perturbation theory in r²SCAN, and the vibrations at Γ from displacements in r²SCAN+D4, for the relaxed crystal."], "structure": {"cell": {"a": 9.378, "b": 5.459, "c": 4.412}, "sites": [["Be", "4c", 0.0926, 0.25, 0.4327], ["Al", "4a", 0, 0, 0], ["Al", "4c", 0.2725, 0.25, 0.9948], ["O", "4c", 0.0902, 0.25, 0.7864], ["O", "4c", 0.4332, 0.25, 0.2409], ["O", "8d", 0.1634, 0.0156, 0.2567]], "relaxed_in": "r²SCAN+D4", "starting_structure": "a measured one from the Crystallography Open Database"}, "values": {"electronic_permittivity": "2.98 (in r²SCAN)", "static_permittivity": 8.7, "refractive_index": "1.728 (in r²SCAN)", "birefringence": "0.007 (in r²SCAN)", "lowest_optical_vibration_at_Γ_in_cm⁻¹": 164, "highest_vibration_at_Γ_without_the_longitudinal_shift_in_cm⁻¹": 984, "highest_vibration_at_Γ_with_the_longitudinal_shift_in_cm⁻¹": 1109}, "notes_on_the_results": {"notes": ["Electronic permittivity ε∞, with the ions held: 2.98 along a, 3.00 along b and 2.98 along c, with a mean of 2.98. Well below the gap and above the vibrations, the mean gives a refractive index of 1.728, and the birefringence is 0.007.", "Born charges in e, as means over directions: Be +1.77 (principal values +1.62, +1.71 and +1.97), Al1 +2.84 (principal values +2.67, +2.72 and +3.14), Al2 +3.05, O1 −1.91 (principal values −2.18, −1.78 and −1.78), O2 −1.92 (principal values −2.20, −1.80 and −1.75), O3 −1.91 (principal values −2.21, −1.81 and −1.73).", "Static permittivity, with the ions free and the cell held: 9.09 along a, 8.82 along b and 8.07 along c, with a mean of 8.66. Of the 5.68 that the ions add to the mean, 0.84 comes from the vibration at 502 cm⁻¹ (kinetic energy 64% Al, 24% O and 12% Be), 0.66 from that at 527 cm⁻¹ (67% O and 31% Al) and 0.58 from that at 432 cm⁻¹ (56% Al, 28% O and 16% Be). The lowest vibration that adds 0.1 or more is at 360 cm⁻¹ (76% Al and 18% O), and adds 0.24. The polar vibrations' mean frequency, weighted by what each adds and taken over inverse squares, is 491 cm⁻¹.", "Optical vibrations at Γ, without the longitudinal shift, run from 164 to 984 cm⁻¹, and number 81. The lowest one's kinetic energy is 48% Al and 44% O, and the highest one's 78% Be and 17% O. With the field that a long polar wave brings, the highest frequency in any direction is 1109 cm⁻¹, and that vibration's kinetic energy is 60% Be and 34% O."]}, "run_times": {"this_calculation": ["Our DFT code, r²SCAN+D4 finite-difference Γ-point phonons with their ground state (28 atoms, 48 k-points): 2.3 min on 16 vCPUs (Intel Xeon).", "Our DFT code, r²SCAN DFPT permittivity and Born charges with their ground state (28 atoms, 48 k-points): 87 s on 16 vCPUs (Intel Xeon).", "Together these used 60 vCPU-minutes."]}}